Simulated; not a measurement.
{"formula": "NaVOF4·H2O", "space_group": "Pna2_1", "property": "a calculation that gave no result", "of": {"calculation": "a switching path"}, "method": {"name": "a switching path, for the crystal as relaxed in r²SCAN", "program": "The DFT code for the ground state"}, "notes": ["The remaining notes are on the crystal's structure and ground state.", "In a chromate or an alkali metal's vanadate, the gap in r²SCAN can be too wide, as four were by 15 to 23% in our tests."], "caution": "The crystal's structure or ground state is in some doubt; see the notes after the results.", "structure": {"cell": {"a": 9.811, "b": 9.533, "c": 4.893}, "sites": [["Na", "4a", 0.1246, 0.0956, 0], ["V", "4a", 0.111, 0.7278, 0.0337], ["O", "4a", 0.0156, 0.6156, 0.1709], ["O", "4a", 0.251, 0.9034, 0.8175], ["H", "4a", 0.1559, 0.403, 0.3828], ["H", "4a", 0.2561, 0.8879, 0.6218], ["F", "4a", -0.0196, 0.2421, 0.2185], ["F", "4a", 0.0317, 0.8917, 0.1588], ["F", "4a", 0.2294, 0.6145, 0.8577], ["F", "4a", 0.2596, 0.2577, 0.7954]], "relaxed_in": "r²SCAN", "starting_structure": "a measured one from the Crystallography Open Database"}, "ground_state": {"method": "r²SCAN", "program": "dft", "energy_above_hull_meV_per_atom": 0, "magnetic_order": "none"}, "notes_on_the_results": {"notes": ["The polarisation would be the change from a reference, a non-polar structure halfway to the reversed crystal, and each one that DFT was given couldn't be relaxed, or changed too far as it relaxed. The search found only far references, which take a large shear, or a shift of over 1.2 Å for some atom or 0.56 Å as a root mean square. A real crystal may well not switch by so long a route. Of six far references that were found, DFT was given only the nearest two.", "The remaining notes are on the crystal's structure and ground state.", "The crystal's relaxation moved far from the starting structure."]}, "run_times": {"this_calculation": ["The learned potential PET-OMat, screening of polarisation-switching paths (40 atoms, 6 paths): 2.0 min on 4 vCPUs (AMD EPYC).", "r²SCAN relaxation, unconverged (40 atoms, 24 k-points, 30 steps): 2.2 min on 16 vCPUs (Intel Xeon).", "r²SCAN relaxation, 4 runs (40 atoms): from 11 s (40 k-points, 2 steps) to 71 s (24 k-points, 24 steps) on 16 vCPUs, summing to 2.1 min.", "r²SCAN single point (40 atoms, 96 k-points): 19 s on 16 vCPUs (Intel Xeon).", "Together these used 83 vCPU-minutes."]}}